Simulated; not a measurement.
{"formula": "K2HfSi3O9", "space_group": "P6_3/m", "property": "refractive index and optical absorption", "method": {"name": "r²SCAN by independent particles, moved to HSE06's gap, without excitons, local fields, phonons or spin–orbit coupling", "program": "dft", "known_error": "In our tests on 54 crystals with direct gaps over 1.2 eV, it missed the refractive index measured below the gap by 3% on average, while Abbe numbers were about a quarter too high, and absorption near the edge was often only half the measured."}, "notes": ["The onsets share the error of HSE06's gap. In our tests on 19 crystals other than halides to which it gave over 6 eV, HSE06 missed the measured gap, mostly an edge of absorption, by 0.65 eV on average, and was usually too narrow.", "The remaining notes are on the crystal's structure and ground state.", "The gap in r²SCAN is typically 20 to 30% too narrow, by our tests."], "structure": {"cell": {"a": 6.914, "c": 10.197}, "sites": [["K", "4f", "1/3", "2/3", 0.0549], ["Hf", "2b", 0, 0, 0], ["Si", "6h", 0.385, 0.1246, 0.25], ["O", "6h", 0.4845, 0.3962, 0.25], ["O", "12i", 0.0168, 0.7628, 0.6161]], "relaxed_in": "r²SCAN", "starting_structure": "a calculated one from the Open Quantum Materials Database"}, "values": {"refractive_index_at_long_wavelengths": 1.62, "electronic_permittivity": 2.62, "refractive_index_at_589_nm": 1.63, "refractive_index_at_589_nm_by_polarisation": {"across c": 1.63, "along c": 1.65}, "birefringence_at_long_wavelengths": 0.021, "birefringence_at_589_nm": 0.023, "abbe_number": 66, "onset_of_direct_absorption_at_1_per_μm_eV": 7.54, "onset_above_band_gap_eV": 0.87, "onset_of_direct_absorption_at_10_per_μm_eV": 7.79, "direct_absorption_at_589_nm_per_μm": 0, "efficiency_of_an_ideal_solar_cell_0.5_μm_thick_by_direct_absorption_percent": 0.0}, "ground_state": {"method": "r²SCAN", "program": "dft", "energy_above_hull_meV_per_atom": 0, "magnetic_order": "none"}, "notes_on_the_results": {"notes": ["Every transition is moved up by 1.06 eV, which makes the least direct gap 6.84 eV, as in HSE06. The band gap in HSE06 is 6.66 eV, and without phonons nothing is absorbed between the two.", "The transition across r²SCAN's least direct gap, at Γ, is forbidden or nearly so: its Kane energy 2|p|²/m is under 0.01 eV. The first transition at that point whose mean Kane energy is 1 eV or more lies 0.70 eV higher.", "Direct absorption that is under 1 per μm, but can still matter in a thick piece, begins at the least direct gap of 6.84 eV.", "The polarisations' onsets lie close together: their spread, from where one reaches 1 per μm to where all do, is 0.03 eV.", "Up to 14 eV, the mean ε₂, smoothed by 0.1 eV, has peaks of 2.7 at 8.4 eV, 3.0 at 11.3 eV and 2.9 at 12.0 eV."]}, "run_times": {"this_property": ["HSE06 single point with band energies (30 atoms, 18 k-points, bands at 2 k-points): 49 s on 16 vCPUs (Intel Xeon).", "r²SCAN single point with independent-particle optics (30 atoms, 48 k-points, 217 bands, k·p interpolation between the k-points): 2.7 min on 4 vCPUs (AMD EPYC).", "r²SCAN single point with independent-particle optics (30 atoms, 48 k-points, 1 k-point for the optics, 72 empty bands): 41 s on 4 vCPUs (AMD EPYC).", "Together these used 27 vCPU-minutes."]}}